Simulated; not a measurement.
{"formula": "Sc2Ni3IrSn4", "space_group": "P-4m2", "property": "magnetic ground state among collinear orders", "method": {"name": "r²SCAN", "program": "dft", "known_error": "On metals of V to Ni other than oxides and halides in our tests, it told rightly whether a magnet has a net moment or is an antiferromagnet in 82 of 96, made strong magnets' net moments 14% too large on average, and gave moments to 13 of 22 that have no magnetic order. Its competing phases and elements may have used any of our builds. Put on one zero, their energies agreed within 0.13 meV per atom in nine of ten, but about one magnetic run in fifty ended in another state."}, "notes": ["The moments are spins alone, and a site's is that within a sphere whose radius is about 0.4 of its atom's shortest bond.", "A label such as Ni1 counts that element's sites, in the structure's order.", "The values with spin–orbit coupling rest on a further run, with no atom moved and the spins started along c. All the others leave it out.", "The polarisation is averaged over about 0.1 eV.", "Moments that are too large can reverse the polarisation's sign, as they do in iron.", "r²SCAN puts grey tin, the reference for Sn, about 0.1 eV per atom too far below white tin, the metal (against the real difference in Mehl et al., arXiv:2010.07168). So a metal's formation energy can be about 0.1 eV too high for each Sn atom, as our fit to measured intermetallics also finds, with a wide scatter. That changes its energy above the hull only where elemental Sn is a competing phase.", "In our tests r²SCAN made most magnetic metals' net moments too large, a few by over half. A weak moment can be several times too large, and even a large one may not be real."], "caution": "Some of these results are doubtful; see the notes after them.", "values": {"magnetic_order": "ferromagnetic", "kind_of_order_is_decided_in_this_method": false, "net_moment_μB_per_formula_unit": 0.57, "magnetisation_T": 0.035, "site_moments_μB": {"Ni1": 0.4, "Ir": 0.14}, "spin_polarisation_at_fermi_level_percent": 10, "with_spin_orbit": {"sizes_of_spin_moments_μB": {"Ni": {"from": 0.01, "to": 0.38}}, "net_spin_moment_μB_per_formula_unit": 0.48}, "without_it_on_the_same_k_points": {"sizes_of_spin_moments_μB": {"Ni": {"from": 0.01, "to": 0.39}}, "net_spin_moment_μB_per_formula_unit": 0.49}, "list_of_orders": [{"order": "spins opposed in none of the Ni1–Ni1 pairs at 4.21 Å and all at 10.55 Å", "energy_meV_per_magnetic_atom": -0.4}, {"order": "parallel spins", "energy_meV_per_magnetic_atom": 0}, {"order": "spins opposed in all of the Ni1–Ni1 pairs at 4.21 Å and none at 10.55 Å", "energy_meV_per_magnetic_atom": 0.0}, {"order": "spins opposed in all of the Ni1–Ni1 pairs at 4.21 Å and all at 10.55 Å", "energy_meV_per_magnetic_atom": 4.7}]}, "structure": {"cell": {"a": 4.21, "c": 10.549}, "sites": [["Sc", "2g", 0, 0.5, 0.2342], ["Ni", "1a", 0, 0, 0], ["Ni", "2g", 0, 0.5, 0.6316], ["Ir", "1b", 0.5, 0.5, 0], ["Sn", "1c", 0.5, 0.5, 0.5], ["Sn", "1d", 0, 0, 0.5], ["Sn", "2g", 0, 0.5, 0.8585]], "relaxed_in": "r²SCAN", "starting_structure": "a guess, made by putting other elements into a known structure and scaling its cell"}, "ground_state": {"method": "r²SCAN", "program": "dft", "energy_above_hull_meV_per_atom": 221}, "notes_on_the_results": {"notes": ["By their coarse meshes of k-points, the list's energies can be several meV off.", "The magnetic order is undecided, since the lowest states are too close to rank with confidence. One of them has opposed spins and no net moment, and the values are for another. DFT often gives a metal weak moments that the real one lacks, so this one's may not be real.", "This is the lowest state found from eight collinear starts. The list's distances and energies, per magnetic atom, are from rougher runs with fewer k-points, on the structure relaxed from parallel spins. With the full k-points, and relaxed only where that promised a gain, the best other state lies 2.0 meV per magnetic atom higher. The list leaves out further states, from +15.7 up. The atoms that count as magnetic here are 1/3 of the Ni."]}}